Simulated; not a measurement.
{"formula": "Mn3SnN", "space_group": "Pm-3m", "property": "Bader charges", "method": {"name": "r²SCAN, with Bader's analysis of the density", "program": "our DFT code", "known_error": "In our tests on over 100 crystals, our DFT code's and VASP's mean charges of an element differed by 0.01 e in the median, and by about 0.3 e at most, in perchlorates, where our DFT code's match a calculation with all the electrons."}, "notes": ["A Bader charge is not an oxidation state: in a salt it's usually smaller, and in an alloy it also counts how the atoms share the space.", "Our own script averages the atoms' charges, and gives any maximum of the density on a bond between two like atoms of a non-metal or metalloid to those atoms.", "Electrons between the atoms, as in an electride, count as an atom's unless the density has a maximum there.", "The values leave out spin–orbit coupling.", "The remaining notes are on the crystal's structure and ground state.", "A non-collinear magnetic order, of which none was calculated, may be lower.", "r²SCAN can give a metal moments that are too large, or that the real one lacks, and can choose the wrong order.", "r²SCAN's large moments on Mn made several metals' volumes over 5% too large in our tests."], "caution": "The crystal's structure or ground state is in some doubt; see the notes after the results.", "structure": {"cell": {"a": 4.087}, "sites": [["Mn", "3c", 0, 0.5, 0.5], ["Sn", "1a", 0, 0, 0], ["N", "1b", 0.5, 0.5, 0.5]], "relaxed_in": "r²SCAN", "starting_structure": "a calculated one from the Materials Project"}, "values": {"mean_charges_e": {"Mn": 0.75, "Sn": -0.59, "N": -1.65}, "mean_basin_volumes_Å3": {"Mn": 11.6, "Sn": 22.9, "N": 10.4}}, "ground_state": {"method": "r²SCAN", "program": "our DFT code", "energy_above_hull_meV_per_atom": 0, "magnetic_order": "antiferromagnetic", "kind_of_order_is_decided_in_this_method": false}, "notes_on_the_results": {"notes": ["The remaining notes are on the crystal's structure and ground state.", "The magnetic order is undecided, since the lowest states are too close to rank with confidence.", "In its magnetic order, a distortion strains the crystal by up to 2.7%, which is averaged out in the structure that is given."]}, "run_times": {"this_property": ["Our DFT code, r²SCAN single point with Bader charges (10 atoms, 9×9×9 k-mesh, spin-polarised): 22 s on 16 vCPUs (AMD EPYC)."]}}